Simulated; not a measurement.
{"series": "Core levels after a step on several surfaces: CF₃COOH replaces a surface OH with O₂CCF₃, releasing H₂O", "what_changes": "the surface", "about": "These values are gathered from the members' own records, and the series may have further members that aren't given here. A pair of members is compared in the methods that have both. The methods disagree on it if two put it in opposite orders, each by more than any stated margin, and it's otherwise too close to tell if one is within that margin. Signs are counted likewise. A percentage is null where the mean size is within the margin. Agreement between methods doesn't show that they're right.", "quantities": [{"quantity": "O 1s binding energy from the clean face's vacuum level, in eV", "methods_and_checks": ["Plane-wave PAW DFT in VASP 6.6.1, as the difference of total energies with and without a core hole, corrected on a surface for the hole's periodic images. Each functional takes the same structure, which r²SCAN+rVV10 in our DFT code relaxed, mostly from a learned potential's proposal. Each element's binding energies are tied to one measured line, so the functionals' agreement on their size shows little, and it's their changes between members that test them. The runs have a frozen core, and on our test molecules r²SCAN's 2p shifts of Al, Si, P and S were on average 6 to 7% larger than all-electron PySCF's, by up to 0.6 eV, and some metals' were off by as large a share or more. A small shift whose initial- and final-state parts nearly cancel can be off by a larger one. A member with unlike atoms of an element gives the sort that its note names. Unless the quantity names an element, that atom can be of another element from one member to the next, as the one that binds comes first. Outside metals each face has its own zero, its vacuum level, so a change of binding energy between faces includes that of their potentials, and spectra wouldn't show it as it stands. Members can differ in their site and coverage, and their own records have the known errors."], "members": [{"member": "amorphous SiO₂ with 4.1 OH per nm²", "note": "1s of O in C2F3O2, bonded to C, and to Si of the surface; its sort is unchecked against measurements", "r²SCAN": 539.82, "HSE06": 539.82, "PBEsol": 539.75}, {"member": "hydroxylated MgO(111), with 13.1 bridging OH per nm²", "note": "1s of O in C2F3O2, bonded to C, and to 3 Mg of the surface; its sort is unchecked against measurements", "r²SCAN": 535.71, "HSE06": 535.59, "PBEsol": 535.69}, {"member": "hydroxylated anatase TiO₂(001), with 4.7 terminal OH per nm²", "note": "1s of O in C2F3O2, bonded to C, and to Ti of the surface; its sort is unchecked against measurements", "r²SCAN": 537.75, "HSE06": 537.78, "PBEsol": 537.73}, {"member": "hydroxylated bixbyite In₂O₃(111), with 3.4 bridging OH per nm²", "note": "1s of O in C2F3O2, bonded to C, and to In of the surface; its sort is unchecked against measurements", "r²SCAN": 536.71, "HSE06": 536.68, "PBEsol": 536.67}, {"member": "hydroxylated bixbyite Y₂O₃(111), with 3.1 bridging OH per nm²", "note": "1s of O in C2F3O2, bonded to C, and to 2 Y of the surface; its sort is unchecked against measurements", "r²SCAN": 536.63, "HSE06": 536.64, "PBEsol": 536.59}, {"member": "hydroxylated monoclinic HfO₂(-111), with 2.3 terminal OH and 2.3 bridging OH per nm²", "note": "1s of O in C2F3O2, bonded to C, and to Hf of the surface; its sort is unchecked against measurements", "r²SCAN": 537.64, "HSE06": 537.64, "PBEsol": 537.61}, {"member": "hydroxylated monoclinic ZrO₂(-111), with 4.5 bridging OH per nm²", "note": "1s of O in C2F3O2, bonded to C, and to Zr of the surface; its sort is unchecked against measurements", "r²SCAN": 537.13, "HSE06": 537.12, "PBEsol": 537.12}, {"member": "hydroxylated rutile SnO₂(110), with 4.7 terminal OH and 4.7 bridging OH per nm²", "note": "1s of O in C2F3O2, bonded to C, and to Sn of the surface; its sort is unchecked against measurements", "r²SCAN": 537.59, "HSE06": 537.58, "PBEsol": 537.46}, {"member": "hydroxylated wurtzite ZnO(0001), with 5.6 bridging OH per nm²", "note": "1s of O in C2F3O2, bonded to C, and to Zn of the surface; its own record has a doubt; its sort is unchecked against measurements", "r²SCAN": 535.71, "HSE06": 535.71, "PBEsol": 535.68}, {"member": "hydroxylated α-Al₂O₃(0001), with 15.3 bridging OH per nm²", "note": "1s of O in C2F3O2, bonded to C, and to Al of the surface; its sort is unchecked against measurements", "r²SCAN": 536.78, "HSE06": 536.68, "PBEsol": 536.79}, {"member": "hydroxylated β-Ga₂O₃(010), with 5.8 terminal OH and 5.8 bridging OH per nm²", "note": "1s of O in C2F3O2, bonded to C, and to Ga of the surface; its sort is unchecked against measurements", "r²SCAN": 537.52, "HSE06": 537.54, "PBEsol": 537.47}, {"member": "α-cristobalite SiO₂(101) with 4.9 single silanols per nm²", "note": "1s of O in C2F3O2, bonded to C, and to Si of the surface; its sort is unchecked against measurements", "r²SCAN": 539.56, "HSE06": 539.57, "PBEsol": 539.51}], "agreement": {"margin": 0.1, "all methods": {"on_each_member's_sign": {"agree": 12, "disagree": 0}, "on_each_pair's_order": {"agree": 59, "disagree": 0, "too_close_to_tell": 7}}, "HSE06 against r²SCAN": {"on_each_member's_sign": {"agree": 12, "disagree": 0}, "on_each_pair's_order": {"agree": 59, "disagree": 0, "too_close_to_tell": 7}, "mean_difference": -0.0167, "mean_absolute_difference_as_percent_of_the_mean_size": 0.0, "mean_absolute_difference_in_changes_between_members_as_percent_of_their_mean_size": 3.3}, "PBEsol against r²SCAN": {"on_each_member's_sign": {"agree": 12, "disagree": 0}, "on_each_pair's_order": {"agree": 61, "disagree": 0, "too_close_to_tell": 5}, "mean_difference": -0.04, "mean_absolute_difference_as_percent_of_the_mean_size": 0.0, "mean_absolute_difference_in_changes_between_members_as_percent_of_their_mean_size": 2.6}}}, {"quantity": "F 1s binding energy from the clean face's vacuum level, in eV", "methods_and_checks": ["Plane-wave PAW DFT in VASP 6.6.1, as the difference of total energies with and without a core hole, corrected on a surface for the hole's periodic images. Each functional takes the same structure, which r²SCAN+rVV10 in our DFT code relaxed, mostly from a learned potential's proposal. Each element's binding energies are tied to one measured line, so the functionals' agreement on their size shows little, and it's their changes between members that test them. The runs have a frozen core, and on our test molecules r²SCAN's 2p shifts of Al, Si, P and S were on average 6 to 7% larger than all-electron PySCF's, by up to 0.6 eV, and some metals' were off by as large a share or more. A small shift whose initial- and final-state parts nearly cancel can be off by a larger one. A member with unlike atoms of an element gives the sort that its note names. Unless the quantity names an element, that atom can be of another element from one member to the next, as the one that binds comes first. Outside metals each face has its own zero, its vacuum level, so a change of binding energy between faces includes that of their potentials, and spectra wouldn't show it as it stands. Members can differ in their site and coverage, and their own records have the known errors."], "members": [{"member": "amorphous SiO₂ with 4.1 OH per nm²", "note": "1s of F in C2F3O2, bonded to C; its sort is unchecked against measurements", "r²SCAN": 694.03, "HSE06": 694.07, "PBEsol": 693.94}, {"member": "hydroxylated MgO(111), with 13.1 bridging OH per nm²", "note": "1s of F in C2F3O2, bonded to C; its sort is unchecked against measurements", "r²SCAN": 691.8, "HSE06": 691.83, "PBEsol": 691.75}, {"member": "hydroxylated anatase TiO₂(001), with 4.7 terminal OH per nm²", "note": "1s of F in C2F3O2, bonded to C; its sort is unchecked against measurements", "r²SCAN": 693.37, "HSE06": 693.43, "PBEsol": 693.3}, {"member": "hydroxylated bixbyite In₂O₃(111), with 3.4 bridging OH per nm²", "note": "1s of F in C2F3O2, bonded to C; its sort is unchecked against measurements", "r²SCAN": 692.94, "HSE06": 693.0, "PBEsol": 692.85}, {"member": "hydroxylated bixbyite Y₂O₃(111), with 3.1 bridging OH per nm²", "note": "1s of F in C2F3O2, bonded to C, and to Y of the surface; its sort is unchecked against measurements", "r²SCAN": 692.98, "HSE06": 693.05, "PBEsol": 692.86}, {"member": "hydroxylated monoclinic HfO₂(-111), with 2.3 terminal OH and 2.3 bridging OH per nm²", "note": "1s of F in C2F3O2, bonded to C; its sort is unchecked against measurements", "r²SCAN": 693.46, "HSE06": 693.52, "PBEsol": 693.38}, {"member": "hydroxylated monoclinic ZrO₂(-111), with 4.5 bridging OH per nm²", "note": "1s of F in C2F3O2, bonded to C; its sort is unchecked against measurements", "r²SCAN": 693.1, "HSE06": 693.17, "PBEsol": 693.03}, {"member": "hydroxylated rutile SnO₂(110), with 4.7 terminal OH and 4.7 bridging OH per nm²", "note": "1s of F in C2F3O2, bonded to C; its sort is unchecked against measurements", "r²SCAN": 693.05, "HSE06": 693.1, "PBEsol": 692.92}, {"member": "hydroxylated wurtzite ZnO(0001), with 5.6 bridging OH per nm²", "note": "1s of F in C2F3O2, bonded to C; its own record has a doubt; its sort is unchecked against measurements", "r²SCAN": 692.05, "HSE06": 692.15, "PBEsol": 691.97}, {"member": "hydroxylated α-Al₂O₃(0001), with 15.3 bridging OH per nm²", "note": "1s of F in C2F3O2, bonded to C; its sort is unchecked against measurements", "r²SCAN": 692.52, "HSE06": 692.54, "PBEsol": 692.47}, {"member": "hydroxylated β-Ga₂O₃(010), with 5.8 terminal OH and 5.8 bridging OH per nm²", "note": "1s of F in C2F3O2, bonded to C; its sort is unchecked against measurements", "r²SCAN": 693.35, "HSE06": 693.42, "PBEsol": 693.27}, {"member": "α-cristobalite SiO₂(101) with 4.9 single silanols per nm²", "note": "1s of F in C2F3O2, bonded to C; its sort is unchecked against measurements", "r²SCAN": 694.09, "HSE06": 694.14, "PBEsol": 694.02}], "agreement": {"margin": 0.1, "all methods": {"on_each_member's_sign": {"agree": 12, "disagree": 0}, "on_each_pair's_order": {"agree": 58, "disagree": 0, "too_close_to_tell": 8}}, "HSE06 against r²SCAN": {"on_each_member's_sign": {"agree": 12, "disagree": 0}, "on_each_pair's_order": {"agree": 58, "disagree": 0, "too_close_to_tell": 8}, "mean_difference": 0.0567, "mean_absolute_difference_as_percent_of_the_mean_size": 0.0, "mean_absolute_difference_in_changes_between_members_as_percent_of_their_mean_size": 3.0}, "PBEsol against r²SCAN": {"on_each_member's_sign": {"agree": 12, "disagree": 0}, "on_each_pair's_order": {"agree": 59, "disagree": 0, "too_close_to_tell": 7}, "mean_difference": -0.0817, "mean_absolute_difference_as_percent_of_the_mean_size": 0.0, "mean_absolute_difference_in_changes_between_members_as_percent_of_their_mean_size": 3.4}}}, {"quantity": "C 1s binding energy from the clean face's vacuum level, in eV", "methods_and_checks": ["Plane-wave PAW DFT in VASP 6.6.1, as the difference of total energies with and without a core hole, corrected on a surface for the hole's periodic images. Each functional takes the same structure, which r²SCAN+rVV10 in our DFT code relaxed, mostly from a learned potential's proposal. Each element's binding energies are tied to one measured line, so the functionals' agreement on their size shows little, and it's their changes between members that test them. The runs have a frozen core, and on our test molecules r²SCAN's 2p shifts of Al, Si, P and S were on average 6 to 7% larger than all-electron PySCF's, by up to 0.6 eV, and some metals' were off by as large a share or more. A small shift whose initial- and final-state parts nearly cancel can be off by a larger one. A member with unlike atoms of an element gives the sort that its note names. Unless the quantity names an element, that atom can be of another element from one member to the next, as the one that binds comes first. Outside metals each face has its own zero, its vacuum level, so a change of binding energy between faces includes that of their potentials, and spectra wouldn't show it as it stands. Members can differ in their site and coverage, and their own records have the known errors."], "members": [{"member": "amorphous SiO₂ with 4.1 OH per nm²", "note": "1s of C in C2F3O2, bonded to 2 O and C; its own record has a doubt; its sort is unchecked against measurements. Its energy was slow to settle, probably as electrons drifted into a level that the hole pulls down, so every functional's value may include some or all of that transfer.", "HSE06": 296.18, "PBEsol": 295.61}, {"member": "hydroxylated MgO(111), with 13.1 bridging OH per nm²", "note": "1s of C in C2F3O2, bonded to 2 O and C; its own record has a doubt; its sort is unchecked against measurements. Its energy was slow to settle, probably as electrons drifted into a level that the hole pulls down, so every functional's value may include some or all of that transfer.", "r²SCAN": 291.92, "HSE06": 292.42, "PBEsol": 291.74}, {"member": "hydroxylated anatase TiO₂(001), with 4.7 terminal OH per nm²", "note": "1s of C in C2F3O2, bonded to 2 O and C; its own record has a doubt; its sort is unchecked against measurements. Its energy was slow to settle, probably as electrons drifted into a level that the hole pulls down, so every functional's value may include some or all of that transfer.", "r²SCAN": 294.55, "HSE06": 294.89, "PBEsol": 294.34}, {"member": "hydroxylated bixbyite In₂O₃(111), with 3.4 bridging OH per nm²", "note": "1s of C in C2F3O2, bonded to 2 O and C; its own record has a doubt; its sort is unchecked against measurements. Its energy was slow to settle, probably as electrons drifted into a level that the hole pulls down, so every functional's value may include some or all of that transfer.", "r²SCAN": 293.37, "HSE06": 293.79, "PBEsol": 293.17}, {"member": "hydroxylated monoclinic HfO₂(-111), with 2.3 terminal OH and 2.3 bridging OH per nm²", "note": "1s of C in C2F3O2, bonded to 2 O and C; its own record has a doubt; its sort is unchecked against measurements. Its energy was slow to settle, probably as electrons drifted into a level that the hole pulls down, so every functional's value may include some or all of that transfer.", "r²SCAN": 294.23, "HSE06": 294.62, "PBEsol": 293.99}, {"member": "hydroxylated monoclinic ZrO₂(-111), with 4.5 bridging OH per nm²", "note": "1s of C in C2F3O2, bonded to 2 O and C; its own record has a doubt; its sort is unchecked against measurements. Its energy was slow to settle, probably as electrons drifted into a level that the hole pulls down, so every functional's value may include some or all of that transfer.", "r²SCAN": 293.78, "HSE06": 294.17, "PBEsol": 293.56}, {"member": "hydroxylated rutile SnO₂(110), with 4.7 terminal OH and 4.7 bridging OH per nm²", "note": "1s of C in C2F3O2, bonded to 2 O and C; its own record has a doubt; its sort is unchecked against measurements. Its energy was slow to settle, probably as electrons drifted into a level that the hole pulls down, so every functional's value may include some or all of that transfer.", "r²SCAN": 294.29, "HSE06": 294.62, "PBEsol": 293.98}, {"member": "hydroxylated wurtzite ZnO(0001), with 5.6 bridging OH per nm²", "note": "1s of C in C2F3O2, bonded to 2 O and C; its own record has a doubt; its sort is unchecked against measurements. Its energy was slow to settle, probably as electrons drifted into a level that the hole pulls down, so every functional's value may include some or all of that transfer.", "r²SCAN": 292.16, "HSE06": 292.61, "PBEsol": 292.02}, {"member": "hydroxylated α-Al₂O₃(0001), with 15.3 bridging OH per nm²", "note": "1s of C in C2F3O2, bonded to 2 O and C; its own record has a doubt; its sort is unchecked against measurements. Its energy was slow to settle, probably as electrons drifted into a level that the hole pulls down, so every functional's value may include some or all of that transfer. Its values, but for PBEsol's, are from a second start, which stops sooner, with less transfer of electrons, and where a transfer is real the first may be the better.", "r²SCAN": 293.4, "HSE06": 293.68, "PBEsol": 293.16}, {"member": "hydroxylated β-Ga₂O₃(010), with 5.8 terminal OH and 5.8 bridging OH per nm²", "note": "1s of C in C2F3O2, bonded to 2 O and C; its own record has a doubt; its sort is unchecked against measurements. Its energy was slow to settle, probably as electrons drifted into a level that the hole pulls down, so every functional's value may include some or all of that transfer.", "r²SCAN": 294.21, "HSE06": 294.56, "PBEsol": 293.97}, {"member": "α-cristobalite SiO₂(101) with 4.9 single silanols per nm²", "note": "1s of C in C2F3O2, bonded to 2 O and C; its own record has a doubt; its sort is unchecked against measurements. Its energy was slow to settle, probably as electrons drifted into a level that the hole pulls down, so every functional's value may include some or all of that transfer.", "HSE06": 295.92, "PBEsol": 295.39}]}, {"quantity": "shift from the substrate's own line, of a surface atom that the species has changed, in eV", "methods_and_checks": ["Plane-wave PAW DFT in VASP 6.6.1, as the difference of total energies with and without a core hole, corrected on a surface for the hole's periodic images. Each functional takes the same structure, which r²SCAN+rVV10 in our DFT code relaxed, mostly from a learned potential's proposal. Each element's binding energies are tied to one measured line, so the functionals' agreement on their size shows little, and it's their changes between members that test them. The runs have a frozen core, and on our test molecules r²SCAN's 2p shifts of Al, Si, P and S were on average 6 to 7% larger than all-electron PySCF's, by up to 0.6 eV, and some metals' were off by as large a share or more. A small shift whose initial- and final-state parts nearly cancel can be off by a larger one. A member with unlike atoms of an element gives the sort that its note names. Unless the quantity names an element, that atom can be of another element from one member to the next, as the one that binds comes first. Outside metals each face has its own zero, its vacuum level, so a change of binding energy between faces includes that of their potentials, and spectra wouldn't show it as it stands. Members can differ in their site and coverage, and their own records have the known errors."], "members": [{"member": "amorphous SiO₂ with 4.1 OH per nm²", "note": "2p3/2 of surface Si bonded to 3 O, and to O of the species; its sort is unchecked against measurements", "r²SCAN": 0.46, "HSE06": 0.48, "PBEsol": 0.45}, {"member": "hydroxylated MgO(111), with 13.1 bridging OH per nm²", "note": "2p3/2 of surface Mg bonded to 5 O, and to O of the species; its sort is unchecked against measurements", "r²SCAN": 0.41, "HSE06": 0.43, "PBEsol": 0.4}, {"member": "hydroxylated anatase TiO₂(001), with 4.7 terminal OH per nm²", "note": "2p3/2 of surface Ti bonded to 4 O, and to O of the species; its sort is unchecked against measurements", "r²SCAN": -0.07, "HSE06": -0.11, "PBEsol": -0.05}, {"member": "hydroxylated bixbyite In₂O₃(111), with 3.4 bridging OH per nm²", "note": "3d5/2 of surface In bonded to 5 O, and to O of the species; its sort is unchecked against measurements", "r²SCAN": 0.21, "HSE06": 0.21, "PBEsol": 0.2}, {"member": "hydroxylated bixbyite Y₂O₃(111), with 3.1 bridging OH per nm²", "note": "3d5/2 of surface Y bonded to 5 O, and to O of the species; the mean of 1 at 0.21 and 1 at 0.66 in r²SCAN; its sort is unchecked against measurements", "r²SCAN": 0.43, "HSE06": 0.46, "PBEsol": 0.4}, {"member": "hydroxylated monoclinic HfO₂(-111), with 2.3 terminal OH and 2.3 bridging OH per nm²", "note": "4f7/2 of surface Hf bonded to 6 O, and to O of the species; its sort is unchecked against measurements", "r²SCAN": 0.12, "HSE06": 0.14, "PBEsol": 0.11}, {"member": "hydroxylated monoclinic ZrO₂(-111), with 4.5 bridging OH per nm²", "note": "3d5/2 of surface Zr bonded to 6 O, and to O of the species; its sort is unchecked against measurements", "r²SCAN": 0.13, "HSE06": 0.15, "PBEsol": 0.13}, {"member": "hydroxylated rutile SnO₂(110), with 4.7 terminal OH and 4.7 bridging OH per nm²", "note": "3d5/2 of surface Sn bonded to 5 O, and to O of the species; its sort is unchecked against measurements", "r²SCAN": 0.31, "HSE06": 0.3, "PBEsol": 0.28}, {"member": "hydroxylated wurtzite ZnO(0001), with 5.6 bridging OH per nm²", "note": "2p3/2 of surface Zn bonded to 3 O, and to O of the species; its own record has a doubt; its sort is unchecked against measurements. Its polar slab has a field that, by a PBEsol test of one ending, lowers the top's lines against the substrate's own by roughly 0.2 eV, which can be most of a shift.", "r²SCAN": 0.16, "HSE06": 0.22, "PBEsol": 0.13}, {"member": "hydroxylated α-Al₂O₃(0001), with 15.3 bridging OH per nm²", "note": "2p3/2 of surface Al bonded to 5 O, and to O of the species; its sort is unchecked against measurements", "r²SCAN": 0.26, "HSE06": 0.26, "PBEsol": 0.25}, {"member": "hydroxylated β-Ga₂O₃(010), with 5.8 terminal OH and 5.8 bridging OH per nm²", "note": "2p3/2 of surface Ga bonded to 4 O, and to 2 O of the species; its sort is unchecked against measurements", "r²SCAN": 0.25, "HSE06": 0.27, "PBEsol": 0.23}, {"member": "α-cristobalite SiO₂(101) with 4.9 single silanols per nm²", "note": "2p3/2 of surface Si bonded to 3 O, and to O of the species; its sort is unchecked against measurements", "r²SCAN": 0.41, "HSE06": 0.43, "PBEsol": 0.4}], "agreement": {"margin": 0.1, "all methods": {"on_each_member's_sign": {"agree": 11, "disagree": 0, "too_close_to_tell": 1}, "on_each_pair's_order": {"agree": 42, "disagree": 0, "too_close_to_tell": 24}}, "HSE06 against r²SCAN": {"on_each_member's_sign": {"agree": 11, "disagree": 0, "too_close_to_tell": 1}, "on_each_pair's_order": {"agree": 43, "disagree": 0, "too_close_to_tell": 23}, "mean_difference": 0.0133, "mean_absolute_difference_as_percent_of_the_mean_size": 8.1, "mean_absolute_difference_in_changes_between_members_as_percent_of_their_mean_size": 14.0}, "PBEsol against r²SCAN": {"on_each_member's_sign": {"agree": 11, "disagree": 0, "too_close_to_tell": 1}, "on_each_pair's_order": {"agree": 43, "disagree": 0, "too_close_to_tell": 23}, "mean_difference": -0.0125, "mean_absolute_difference_as_percent_of_the_mean_size": 5.9, "mean_absolute_difference_in_changes_between_members_as_percent_of_their_mean_size": 8.3}}}]}